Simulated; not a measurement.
{"film": "amorphous In–Zn oxide (In:Zn = 1:5)", "defect": "an oxygen vacancy", "method": "Plane-wave PAW DFT in VASP 6.6.1, with the potentials In_d, Ga_d_GW, Zn, O and H, at 450 eV, in a periodic amorphous cell of about 72 metal atoms, made self-consistent at the one k-point (¼, ¼, ¼). Each run begins with a rough one in PBEsol, which in a charged cell gives a BRMIX warning, as it starts from neutral atoms. Every run is a single point at a structure that r²SCAN relaxed in our DFT code, in a cell that a learned potential had quenched. A defect's structure is a minimum from a search about one site. It needn't be the lowest there, nor its charge the stable one. The cell has one defect for about 100 O, and a uniform background cancels any charge. Its O are matched to the perfect film's by the least movement, which also names any vacant site, and a distance from the defect is from the nearest of that site and its H. r²SCAN and LAK are meta-GGAs, and HSE06 is a screened hybrid. A hyperfine coupling, as ESR or ENDOR sees it, is between the cell's one unpaired electron and a nucleus, with the atoms at rest, scalar relativity and no spin–orbit coupling. It has an isotropic (Fermi contact) part and a dipolar one, and its principal values include both. The core's polarisation is included for O, and left out for the metals. The nuclear g-factors are 5.586 for ¹H, −0.758 for ¹⁷O, 1.231 for ¹¹⁵In, 1.344 for ⁶⁹Ga and 0.350 for ⁶⁷Zn, from PySCF's table. An atom's spin is that within its own sphere, so the atoms' spins add up to less than one, and H's small sphere holds only about 37% of a neutral H atom's. The spread is the share of the atoms over which the spin lies, by the participation ratio of their spins' sizes. The pattern's standard deviation is that in field of all the ESR lines together, resolved splittings included, from the couplings of all the cell's In, Ga and H, taken as those isotopes, over all directions, at a g of 2 and in a much greater field. It isn't one line's width, and where one nucleus gives most of it, ESR may see separate lines. In, Ga and Zn count as bonded to O within 2.65, 2.35 and 2.5 Å, and to H within 2.45, 2.2 and 2.25, and H to O within 1.3.", "film's_making": "The film is modelled by 6 cubic, periodic and stoichiometric cells of 150 atoms, with no surface and no hydrogen of their own. A learned potential cooled each from a melt, at 30 K/ps from 1,900 to 700 K, at no pressure. Most compositions were cooled more slowly, but those like this one then tend to crystallise. 2 more of this film's cells were dropped for beginning to crystallise. r²SCAN relaxed the cells to zero pressure, though a cube keeps a shear stress of about 1 GPa, and aged them: it put a vacancy (neutral, and +2) or a proton at each O, or a hydride beside each metal atom, relaxed, undid that and relaxed again, and kept any form that was over 0.04 eV lower with no O–O or metal–metal bond. A wider search can still find lower ones. A sputtered or ALD film isn't made so, and its structure may differ.", "known_errors": "Such a form is almost never the stable one, and many sites have none. Of about 2,100, 99% lay over the mean of the two neighbouring charges in HSE06, and a neutral H atom by 1.7 to 3.2 eV. In eight small radicals in r²SCAN, each element's largest principal values were on average within 3% of those of PySCF with all electrons. In another, whose spin lies in a p orbital of O, r²SCAN's isotropic part there was 50% too large, and HSE06's 4%. At a Zn with spin in its d shell, the core's term that is left out can exceed the isotropic coupling. In six defects' cells in r²SCAN, four k-points moved the largest isotropic coupling by at most 3%, though in three the gap closed, so a larger cell, which wasn't tried, might not hold the electron so. LAK's and HSE06's values are at r²SCAN's structure, and would differ at their own. No second code has repeated a film.", "lab_check": "Against the largest principal values at ten nuclei, of interstitial Zn in ZnSe, H in CaF₂, muonium in MgO and the radicals ZnH, GaO and InO, HSE06's median miss was 5%, with eight within 30%, which passes our bars of 15% and three quarters. r²SCAN's was 5%, and LAK's 6%. But the only Ga and In among them, in GaO and InO, were 46 and 68% too small in HSE06, 30 and 44% in r²SCAN, and 10 and 12% in LAK. We found no measured coupling of a vacancy, or in a film.", "series": "Hyperfine couplings: oxygen vacancies in amorphous In–Zn oxide (In:Zn = 1:5)", "cell": {"name": "cell 1, site 129", "atoms_with_no_defect": "In12 Zn60 O78", "side_Å": 12.31, "film's_density_g/cm³": 5.92}, "charge": "+1", "metals_about_the_vacant_site_in_the_perfect_film": "Zn4", "atoms_within_4_Å_of_the_defect_or_described_below,_by_their_numbers_in_this_cell,_xyz_in_Å": "the vacant site: 0.00 0.00 0.00; Zn 56: 0.38 -1.42 -1.05; Zn 67: -1.43 -0.93 1.23; Zn 20: -1.82 0.63 -1.25; Zn 46: 1.71 1.09 1.59; O 117: -1.80 0.96 1.74; O 73: 1.32 -0.46 -2.58; O 146: 2.57 1.59 -0.07; O 93: 1.58 -2.63 -0.21; O 103: -2.04 -2.37 0.13; O 81: 1.98 -0.65 2.41; O 79: -1.02 1.84 -2.55; O 91: -0.54 -2.21 2.53; Zn 30: -2.31 2.70 0.59; O 124: -2.85 -0.73 -2.18; Zn 51: 1.96 -2.58 1.71; Zn 17: 0.10 0.64 -3.66; O 87: 0.92 2.32 2.80; O 75: -3.40 1.55 -0.56; Zn 43: 2.33 2.36 -1.87; Zn 39: -0.91 1.85 3.28; Zn 21: 0.54 -1.13 3.68; O 125: -0.17 -3.11 -2.34; Zn 36: -2.25 -4.17 0.71", "about_this_form": ["In r²SCAN this form's highest filled level lies over the conduction edge or within 0.6 eV of it, so in a larger cell the band may take its electrons."], "electrons": "one more than O²⁻, OH⁻, H⁻ and H₂ need", "spin's_spread": {"r²SCAN": 0.093, "LAK": 0.09, "HSE06": 0.075}, "atom_with_the_most_spin_in_its_sphere": {"r²SCAN": "Zn 56", "LAK": "Zn 56", "HSE06": "Zn 56"}, "nuclei,_which_are_any_H_and_the_atoms_with_the_most_spin_or_contact_density": [{"nucleus": "⁶⁷Zn of atom 56", "neighbours": "O at 1.90, 2.04 and 2.20 Å; nearest metal Zn at 2.71 Å", "from_the_defect_Å": 1.8, "in_the_perfect_film": "O at 1.95, 1.97, 2.06, 2.12 and 2.38 Å; nearest metal Zn at 2.81 Å", "moved_from_there_Å": 1.51, "spin_in_s,_p_and_d": {"r²SCAN": "0.058 0.044 0.000", "LAK": "0.061 0.048 -0.002", "HSE06": "0.064 0.047 0.000"}, "isotropic_coupling_MHz": {"r²SCAN": 263, "LAK": 266, "HSE06": 280}, "principal_values_MHz": {"r²SCAN": [255, 256, 278], "LAK": [257, 258, 282], "HSE06": [272, 273, 296]}}, {"nucleus": "⁶⁷Zn of atom 20", "neighbours": "O at 1.94, 1.95 and 1.95 Å; nearest metal Zn at 2.81 Å", "from_the_defect_Å": 2.3, "in_the_perfect_film": "O at 2.00, 2.00, 2.02 and 2.05 Å; nearest metal Zn at 2.76 Å", "moved_from_there_Å": 0.36, "spin_in_s,_p_and_d": {"r²SCAN": "0.029 0.033 0.006", "LAK": "0.028 0.034 0.006", "HSE06": "0.032 0.036 0.005"}, "isotropic_coupling_MHz": {"r²SCAN": 128, "LAK": 122, "HSE06": 140}, "principal_values_MHz": {"r²SCAN": [121, 123, 141], "LAK": [114, 116, 137], "HSE06": [132, 134, 154]}}, {"nucleus": "¹⁷O of atom 103", "neighbours_(and_how_many_O_each_metal_has)": "Zn at 1.88 Å (4 O), Zn at 1.91 Å (4 O), Zn at 1.91 Å (3 O)", "from_the_defect_Å": 3.13, "in_the_perfect_film": "Zn at 1.87 Å (4 O), Zn at 1.93 Å (4 O), Zn at 1.93 Å (4 O), Zn at 2.11 Å (4 O)", "moved_from_there_Å": 0.39, "spin_in_s,_p_and_d": {"r²SCAN": "0.007 0.050 0.000", "LAK": "0.007 0.051 0.000", "HSE06": "0.008 0.049 0.000"}, "isotropic_coupling_MHz": {"r²SCAN": -60.4, "LAK": -61.9, "HSE06": -64.5}, "principal_values_MHz": {"r²SCAN": [-50.5, -50.8, -79.9], "LAK": [-52.6, -52.7, -80.5], "HSE06": [-54.3, -54.7, -84.4]}}, {"nucleus": "¹⁷O of atom 117", "neighbours_(and_how_many_O_each_metal_has)": "Zn at 1.99 Å (4 O), Zn at 2.00 Å (3 O), Zn at 2.01 Å (4 O), Zn at 2.15 Å (4 O)", "from_the_defect_Å": 2.68, "in_the_perfect_film": "Zn at 1.89 Å (4 O), Zn at 1.91 Å (4 O), Zn at 1.93 Å (4 O)", "moved_from_there_Å": 0.39, "spin_in_s,_p_and_d": {"r²SCAN": "0.005 0.037 0.000", "LAK": "0.005 0.041 0.000", "HSE06": "0.006 0.035 0.000"}, "isotropic_coupling_MHz": {"r²SCAN": -45.9, "LAK": -46.3, "HSE06": -48.9}, "principal_values_MHz": {"r²SCAN": [-38.7, -38.9, -59.9], "LAK": [-39.2, -39.3, -60.4], "HSE06": [-41.9, -42.1, -62.8]}}, {"nucleus": "⁶⁷Zn of atom 67", "neighbours": "O at 1.91, 2.00 and 2.03 Å; nearest metal Zn at 2.79 Å", "from_the_defect_Å": 2.1, "in_the_perfect_film": "O at 1.93, 1.95, 2.02 and 2.10 Å; nearest metal Zn at 2.81 Å", "moved_from_there_Å": 1.52, "spin_in_s,_p_and_d": {"r²SCAN": "0.005 0.012 0.018", "LAK": "0.004 0.012 0.018", "HSE06": "0.008 0.014 0.016"}, "isotropic_coupling_MHz": {"r²SCAN": 23.4, "LAK": 14.2, "HSE06": 31.2}, "principal_values_MHz": {"r²SCAN": [16.9, 22.9, 30.5], "LAK": [7.3, 13.2, 22.1], "HSE06": [24.8, 30.1, 38.9]}}, {"nucleus": "⁶⁷Zn of atom 36", "neighbours": "O at 1.91, 1.96, 2.01 and 2.02 Å; nearest metal In at 2.86 Å", "from_the_defect_Å": 4.79, "in_the_perfect_film": "O at 1.90, 1.93, 1.96 and 2.01 Å; nearest metal Zn at 2.79 Å", "moved_from_there_Å": 0.33, "spin_in_s,_p_and_d": {"r²SCAN": "0.004 0.003 0.002", "LAK": "0.004 0.003 0.002", "HSE06": "0.004 0.003 0.001"}, "isotropic_coupling_MHz": {"r²SCAN": 15.9, "LAK": 15.0, "HSE06": 15.4}, "principal_values_MHz": {"r²SCAN": [14.9, 15.3, 17.7], "LAK": [13.9, 14.3, 16.7], "HSE06": [14.5, 14.7, 16.9]}}], "ESR_pattern's_standard_deviation_mT": {"whole": {"r²SCAN": 6.5, "LAK": 4.6, "HSE06": 5.9}, "without_the_nucleus_that_adds_most": {"r²SCAN": 4.3, "LAK": 2.8, "HSE06": 3.7}}, "run_times": ["r²SCAN single point with spin, and hyperfine couplings, in VASP (149 atoms): 979 s on 16 vCPUs (Intel Xeon).", "LAK single point with spin, and hyperfine couplings, in VASP (149 atoms): 1,944 s on 16 vCPUs (AMD EPYC).", "HSE06 single point with spin, and hyperfine couplings, in VASP (149 atoms): 2,374 s on 32 vCPUs (Intel Xeon)."]}